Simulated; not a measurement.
{"formula": "SrAuGa", "space_group": "P-6m2", "property": "optical response and colour of a metal", "method": {"name": "r²SCAN", "program": "dft", "known_error": "In our tests on 21 metals, its reflectance near 633 nm missed the measured one by 4 percentage points in the median, but by 19 to 28 in copper, TiN and AuAl₂, and in an earlier test by 38 in VN."}, "notes": ["The spectrum is that of independent particles, without local fields or spin–orbit coupling. The free electrons' damping isn't calculated, but taken as 0.1 eV. The transitions between bands are smeared by 0.1 eV, and their lifetimes, which would smooth peaks and dips, are left out.", "r²SCAN puts the filled d bands of Au too high, so any transitions from them begin too low, in a true metal by some tenths of an eV.", "The lowest plasmon is taken as the first energy at which ε₁ rises through zero with an ε₂ under 2, or under 5 if that zero is sharp. The strongest peak of energy loss can lie far higher."], "structure": {"cell": {"a": 4.547, "c": 4.205}, "sites": [["Sr", "1a", 0, 0, 0], ["Au", "1d", "1/3", "2/3", 0.5], ["Ga", "1f", "2/3", "1/3", 0.5]], "relaxed_in": "r²SCAN", "starting_structure": "a calculated one from the Alexandria database"}, "values": {"unscreened_plasma_energy_of_free_electrons_eV": 5.5, "least_unscreened_plasma_energy_over_polarisations_eV": 5.11, "polarisation_of_plasmon_and_onset": "across c", "lowest_plasmon_eV": 3.48, "interband_onset_eV": null, "width_of_clear_window_above_plasmon_eV": 0.0, "reflectance_percent": {"450 nm": 57, "550 nm": 59, "633 nm": 66, "650 nm": 67}, "permittivity_at_633_nm": {"ε1": -8.8, "ε2": 14}, "interband_ε2": {"0.5 eV": 42, "0.75 eV": 18, "1 eV": 20, "1.25 eV": 15, "1.5 eV": 16, "2 eV": 13, "3 eV": 2.7, "5 eV": 5.7}, "plasmonic_quality_−ε1/ε2_at_633_nm": 0.65, "colour_CIELAB": {"L*": 82, "a*": 5, "b*": 3, "C*": 6}, "sunlight_absorbed_by_an_opaque_piece_percent": 32, "daylight_through_a_10_nm_film_percent": 49, "width_of_hyperbolic_range_eV": 0.0, "absorption_of_a_small_sphere_in_water_um2_per_um3": {"400 to 700 nm": 35, "700 to 1350 nm": 6.8}, "mean_interband_ε2_from_800_to_2500_nm": 20}, "ground_state": {"method": "r²SCAN", "program": "dft", "energy_above_hull_meV_per_atom": 11, "magnetic_order": "none"}, "notes_on_the_results": {"notes": ["A reflectance is a flat surface's at normal incidence, and the colour is that of its mirror reflection in daylight. They and ε are means over polarisations. The film is free-standing, and the sunlight is AM1.5G. The sphere is far smaller than the wavelength, and a value for a range is a mean over photon energy.", "The crystal is so anisotropic that the film is calculated from the whole tensor of ε, and not from its mean. The film's value is the daylight that passes through flat grains which are much wider than the wavelength, averaged over all their orientations, for unpolarised light that falls face on. A single crystal 10 nm thick would pass 28 to 55%, depending on its orientation. A film whose grains are far smaller than its thickness would pass 43%, by Bruggeman's effective medium. We haven't tested either model of the grains against a measured film, and grains of a size between them can give a value outside both.", "The free electrons' plasma energy is 5.50 eV (5.7 across c and 5.1 along c). The plasmon is given for light polarised across c, where the crystal conducts best. With the transitions between bands, the lowest plasmon lies at 3.48 eV, where that polarisation's ε₁ rises through zero and ε₂, with the free electrons' part, is 1.3. By axis, the lowest plasmons are: 3.48 eV across c and 2.29 eV along c.", "Up to 8 eV, the mean ε₂ of the transitions between bands has local peaks of 48 at 0.4 eV and 6.0 at 4.8 eV. For light polarised across c, the ε₂ of the transitions between bands is already over 1 at 0.3 eV, the lowest energy that is looked at, so no onset is given. It is over 1 at the plasmon, so no clear window, in which it would stay under 1, opens there.", "At 633 nm, depending on the polarisation, it reflects 67% across c and 64% along c, a contrast of 2 points by the unrounded values.", "Between 0.5 and 5 eV, a small sphere of it in water absorbs with its most prominent peak at 3.17 eV, where its cross-section for each volume is 129 μm² per μm³ and ε is −3.2 + 1.8i for the polarisation that absorbs most. The sphere's plasmon needs ε₁ near −3.5 and a small ε₂.", "From 4.85 eV to 7.79 eV, ε₁ is negative for one polarisation and positive for another, and that is the widest of several such stretches. But to count as hyperbolic it has to be larger in size than ε₂ in both, and no such range is 0.05 eV wide. Within that stretch it comes nearest at 6.00 eV, where ε is −2.2 + 5.2i across c and 1.3 + 3.8i along c.", "The remaining notes are on the crystal's structure and ground state.", "The crystal lies 11 meV per atom above another structure of this formula, one from OQMD in space group Imm2."]}, "run_times": {"this_property": ["r²SCAN single point with independent-particle optics (3 atoms, 10×10×10 k-mesh, 49 bands, k·p interpolation between the k-points): 27 s on 4 vCPUs (AMD EPYC)."]}}